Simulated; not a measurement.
{"formula": "Ta6RuRh", "space_group": "I4/mmm", "property": "plasma frequency and Fermi velocity", "method": {"name": "r²SCAN", "program": "The DFT code and BoltzTraP2 26.3.1", "known_error": "In our tests on 28 metals, its plasma frequencies missed the measured ones by 13% in the median and were mostly too high, most of all in the magnets Fe and FeSn, at 1.7 and 2.6 times the measured."}, "notes": ["BoltzTraP2 interpolated the bands from 2326 irreducible k-points. The sums over the Fermi surface are at 300 K, without spin–orbit coupling. The plasma frequency is Drude's, unscreened. All electrons are taken to have one mean free path λ, which isn't calculated. Correlations that make electrons heavier are left out."], "values": {"plasma_frequency_eV": 4.73, "rms_fermi_velocity_1e5_m_per_s": 5.29, "resistivity_times_mean_free_path_1e-16_ohm_m2": 12.9, "lowest_plasma_frequency_eV": 3.84, "highest_plasma_frequency_eV": 5.12, "resistivity_times_mean_free_path_along_best_axis_1e-16_ohm_m2": 11.1, "resistivity_times_mean_free_path_along_worst_axis_1e-16_ohm_m2": 19.3}, "structure": {"cell": {"a": 4.554, "c": 12.989}, "sites": [["Ta", "4e", 0, 0, 0.2498], ["Ta", "8g", 0, 0.5, 0.1222], ["Ru", "2a", 0, 0, 0], ["Rh", "2b", 0, 0, 0.5]], "relaxed_in": "r²SCAN", "starting_structure": "a calculated one from the Alexandria database"}, "ground_state": {"method": "r²SCAN", "program": "dft", "energy_above_hull_meV_per_atom": 43, "magnetic_order": "none"}, "notes_on_the_results": {"notes": ["The plasma frequency is 5.12 eV in the ab plane and 3.84 along c, with a root mean square of 4.73. On their own k-mesh, these sums have 0.52 states per eV and atom at the Fermi level.", "The resistivity times λ is 11.1 × 10⁻¹⁶ Ω m² in the ab plane and 19.3 along c, with a harmonic mean of 12.9."]}, "run_times": {"this_property": ["r²SCAN single point with band energies, 2 runs (8 atoms, 400 k-points): 16 s (bands at 65 k-points) and 22 s (bands at 153 k-points) on 4 vCPUs (AMD EPYC).", "r²SCAN single point with band energies, 8 runs (8 atoms, 400 k-points): from 11 s (bands at 338 k-points) to 17 s (bands at 1,163 k-points) on 16 vCPUs (AMD EPYC), summing to 1.9 min.", "BoltzTraP2, band interpolation and Boltzmann transport, 5 runs (8 atoms, 8 bands): from 7 s (65 irreducible k-points) to 43 s (2,326 irreducible k-points) on 4 vCPUs (AMD EPYC), summing to 77 s.", "Together these used 38 vCPU-minutes."]}}